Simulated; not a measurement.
{"formula": "BaTiO3", "space_group": "R3m", "property": "point defect", "of": {"defect": "La on Ba's site"}, "method": {"name": "HSE06 supercell at one k-point, with the atoms relaxed from where r²SCAN left them after a search in PBEsol, and corrected for its size", "program": "VASP 6.6.1, with our DFT code for the band gap and the permittivities, and pydefect 0.10.1 for the correction", "known_error": "Twenty donors' levels were 0.13 eV from measured ones on average, but the eight deeper than 0.1 eV were 0.3 off and the worst 1.2; those tests had no relaxation in the hybrid."}, "notes": ["Charges from +1 to −1 were calculated, in a supercell of 60 atoms whose images lie 9.8 Å apart. There, at one mean-value k-point, away from Γ, VASP relaxed twelve defect structures with PBEsol, and then, with r²SCAN, the best at each charge that the defect held. A relaxation stops, often at its first step in the second functional, once it is predicted to gain under 4 meV more in the first or 8 meV in the second, and that gain is counted. One that runs out of steps may have up to 50 meV left. The size correction (after Kumagai and Oba) uses a static permittivity of 24 to 46 by axis.", "Where La has a partly filled d or f shell, its levels are less sure, since its starting structures and spins are r²SCAN's, and a hybrid too can misplace such a shell.", "Only the nearest neighbours are listed, so longer bonds may be left out.", "In such a compound of Ti, HSE06's gap may be too wide as well as too narrow, and the levels' depths err with it.", "The remaining notes are on the crystal's structure and ground state.", "The gap in r²SCAN is typically 20 to 30% too narrow, by our tests."], "caution": "Some of these results are doubtful; see the notes after them.", "structure": {"cell": {"a": 5.68, "c": 6.994}, "sites": [["Ba", "3a", 0, 0, 0], ["Ti", "3a", 0, 0, 0.4865], ["O", "9b", 0.1635, 0.8365, 0.3496]], "relaxed_in": "r²SCAN", "starting_structure": "a measured one from the Crystallography Open Database"}, "values": {"host_band_gap_eV": 4.2, "stable_charges": [1, 0], "further_charges_may_be_stable": true, "transition_levels": [{"charges": "+1/0", "above_valence_band_eV": 3.6, "below_conduction_band_eV": 0.6}], "capture_of_a_carrier": {"charge_before": 0, "captures": "hole", "zero_phonon_line_eV": 3.6, "relaxation_energy_eV": 0.98, "mean_phonon_energy_meV": 74, "huang_rhys_factor": 13.3, "classical_barrier_to_nonradiative_capture_eV": 1.75, "emission_peak_if_radiative_eV": 2.62, "emission_width_at_300_K_eV": 0.67}}, "ground_state": {"method": "r²SCAN", "program": "our DFT code", "energy_above_hull_meV_per_atom": 0, "magnetic_order": "none"}, "notes_on_the_results": {"notes": ["VASP then relaxed the perfect cell and two of the defect's structures in HSE06, on the same lattice. The perfect cell's atoms moved by up to 0.03 Å, which gained 0.13 eV, and the defect's structures were given the same moves beforehand. The valence-band top is the perfect cell's highest level, moved by r²SCAN's step from its k-point to the true top. The gap of 4.20 eV is HSE06's by our DFT code on r²SCAN's structure, plus the 0.24 eV by which relaxing widened it at the cell's k-point.", "With r²SCAN, VASP also ran the states that are stable or nearly so in a larger supercell, of 130 atoms whose images lie 12.7 Å apart, but at a charge of 0, a carrier that was held in the first cell didn't stay localised there. So they all keep the first cell's energies, of which that state's is less sure than usual.", "As the Fermi level rises through the gap, the defect's charge goes from +1 to 0. (+1/0) lies 3.60 eV above the valence-band top and 0.60 eV below the conduction-band bottom. No negative state was found to be stable in the gap (but no starting structure put a second electron into the first one's distortion).", "Counting from the valence-band top, the study from r²SCAN's energies, in HSE06's gap of 3.96 eV on r²SCAN's structure, has (+1/0) at 3.70 eV. That study's energy at a charge of 0 isn't plain r²SCAN's, whose self-interaction tends to spread a carrier. The trapped electron's energy is taken from its orbital, as calculated in the same structure without that carrier. Not all of that study's levels are settled.", "At a charge of +1, it has 12 O at 2.54 to 3.01 Å, where Ba had 12 O at 2.76 to 2.94 Å. At a charge of 0, with one unpaired electron and 78% of the atoms' spin on one Ti, it has 12 O at 2.52 to 3.06 Å, where Ba had 12 O at 2.76 to 2.94 Å.", "The defect's own relaxation in HSE06 gained 0.00 eV at +1 and 0.09 eV at 0.", "At a charge of 0 the defect can capture a hole from the valence-band top, which frees 3.60 eV. The atoms then move, by 2.4 amu^½ Å in mass-weighted distance, and give 0.98 eV to phonons, so the emission peaks at 2.62 eV. Of that relaxation, 0.27 eV is the correction for the cell's size, mostly for the ions' polarisation beyond it. The motion and its forces are only those within the cell. By the forces that set off that motion, the phonons' mean energy is 74 meV, and so the Huang–Rhys factor is 13. That makes the band 0.63 eV wide at half its height in the cold, and 0.67 eV at 300 K. The two states' parabolas cross 1.7 eV up, which is the classical barrier to capture without light. Any error in HSE06's gap passes into these energies. Stiff modes rule the phonons' mean energy, so the Huang–Rhys factor is a lower bound. In our one test, HSE06 put the emission of C in GaN 0.6 eV too low."]}, "run_times": {"this_property": ["Our DFT code, r²SCAN single point, 2 runs (5 atoms): 6 s (128 k-points) and 8 s (9×9×9 k-mesh) on 4 vCPUs (AMD EPYC).", "Our DFT code, HSE06 single point with band energies (5 atoms, 128 k-points, bands at 2 k-points): 14 s on 16 vCPUs (AMD EPYC).", "Our DFT code, r²SCAN single point with band energies (5 atoms, 250 k-points, bands at 4 k-points): 6 s on 4 vCPUs (AMD EPYC).", "Our DFT code, r²SCAN DFPT Γ-point phonons, permittivity and Born charges with their ground state (5 atoms, 128 k-points, 128-point k-mesh for the density and further k-points of its own for the field's response): 19 s on 4 vCPUs (AMD EPYC).", "pydefect, finite-size charge corrections, 23 runs: 2 to 3 s each on 4 vCPUs, summing to 55 s.", "Its runs, timed or not, include those on the perfect crystal, and the semilocal search for the defect's structures."]}}